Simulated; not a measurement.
{"step": "SiH3OC(CF3)(CHC(CF3)(O))* → SiH2OC(CF3)(CHC(CF3)(O))* + H*", "face": "Ir(211)", "about": "Part of a network of reactions for the thermal atomic layer deposition of Ir on itself. The slab was cut from the crystal at rev-vdW-DF2's lattice (a = 3.859 Å), and is 8.5 Å thick, with its lowest 50% of atoms held. It has (111) terraces three atoms wide, between (100) steps. In rev-vdW-DF2's tests of this slab with Cl, CO and an adatom, a finer k-mesh than the energies' moved an energy of adsorption by up to 0.008 eV (0.4%), a wider cell (where the site was the same) by 0.009 eV (0.5%), and more held layers by 0.02 eV (1.2%), where the percentages are of those energies' mean size.", "method": "Plane-wave PAW DFT in our DFT code. rev-vdW-DF2 made the structures and vibrations, from starts that learned potentials proposed, and r²SCAN+rVV10, optB88-vdW and RPBE are single points on those structures. optB88-vdW is close kin to rev-vdW-DF2, so their agreement shows little, and RPBE has no dispersion, so it binds large fragments too weakly. A star marks what is adsorbed. Each fragment is alone in its cell on a clean face, where a film that grows is crowded and rough. Energies are electronic, with no zero-point energy unless they say so. The slab is Ir120, with its lowest 60 atoms held, in a cell of 1.82 nm² by 27.5 Å, with a dipole correction. Its k-mesh is 2×2 shifted for structures and 2×2 shifted for energies, which are extrapolated from a Gaussian smearing of 0.2 eV. Each energy had a search for lower electronic states. rev-vdW-DF2's also tested for a magnet, and the other methods have spin only where it found one. Wavenumbers are with the slab held still, so by the reduced mass the stretch of a bond to one of its atoms is too low, by up to about half where that atom is much the lighter. Reactants and products are each at their lowest found, and apart, from runs that aren't among those timed here. For a metal complex that any cycle doses, a whole silane, H2, O2, O3 and N2O, that is only among the forms in which it lands from the gas. Free molecules and solids were relaxed in rev-vdW-DF2 too, in cells and meshes of their own, and each method has one cutoff for them and the slab. Atoms count as bonded within 1.22 times the sum of their covalent radii plus 0.1 Å, and hollows of different stacking aren't told apart.", "search": "The learned potential PET-MAD began 18 scans and 40 guesses with the bonds half made, and refined the lowest, which it also tried at 24 other places. Another learned potential climbed from 32 copies of the lowest tops. DFT tried 3 of the lowest paths, and a lower one may exist. Moves between sites and conformers are taken to be faster than the step. One calculator jumped between all these structures, which is the likely cause of any warning on its trajectory's energy.", "known_errors": ["Against 15 barriers of small molecules on Ru, Rh, Ir and NiAl, derived from measurements (three are those of functionals that match molecular beams, one of them RPBE), the mean absolute error was 0.41 eV (46% of the mean size) in rev-vdW-DF2, 0.50 (55%) in r²SCAN+rVV10, 0.35 (39%) in optB88-vdW and 0.16 (18%) in RPBE. On average rev-vdW-DF2 put the 7 from the gas 0.56 eV (77%) too low, the 5 splittings on the surface 0.29 eV (31%) too low and the 3 recombinations 0.28 eV (22%) too high. In rev-vdW-DF2, 29 differences between them of over 0.2 eV (0.87 on average) were 58% off, and 86% had the right sign. So rev-vdW-DF2 missed our pass mark (0.2 eV and 25%, with differences under 50% off and 85% right in sign). RPBE met it. Trends between faces are barely tested. No measured case had a halogen, a precursor or a large ligand, or was on Mo or a silicide.", "A random 162 steps were searched again on PET-MAD alone, about three times as hard and from another seed. In rev-vdW-DF2 its top was over 0.1 eV lower (about 14% of a typical barrier) in 24, and that much higher in 11. Only 10 of the lower ones were converged saddles that lead to the products, and those were at most 0.5 eV lower.", "As a test of the program alone, VASP made r²SCAN+rVV10 single points on the same structures for 1099 steps of smaller fragments without spin. Its barriers differed from our DFT code's by a mean 0.004 eV (0.6% of their mean size), and by at most 0.03."], "outcome": "The top is a saddle that was converged on DFT's forces, with a negative curvature along its mode. DFT relaxations from its two sides gave the structures before and after it. Those could stop at 0.05 eV/Å, so either may be a shelf and no true minimum. The saddle's mode hardly changes the reacting Si–H distance, so it's mainly another motion, such as a turn, a slide or an approach to the slab.", "top_above_the_reactants_eV": {"rev-vdW-DF2": 0.03, "r²SCAN+rVV10": 0.04, "optB88-vdW": 0.04, "RPBE": 0.01, "range": "0.03 eV, of values near zero (0.01 eV without RPBE)"}, "top_above_the_free_molecule_eV": {"rev-vdW-DF2": -2.63, "r²SCAN+rVV10": -3.24, "optB88-vdW": -2.68, "RPBE": -0.75, "range": "2.49 eV, 107% of their mean size (0.61 eV without RPBE)", "signs": "agree"}, "reaction_energy_eV": {"rev-vdW-DF2": -1.78, "r²SCAN+rVV10": -2.02, "optB88-vdW": -1.64, "RPBE": -1.55, "range": "0.47 eV, 27% of their mean size (0.38 eV without RPBE)", "signs": "agree"}, "rates": {"about": "By transition-state theory, at kT/h over the highest in free energy of the top and the two sides, with no tunnelling, diffusion or count of equivalent paths. Where two fragments meet, a constant is per site, and is to be multiplied by both coverages. The adsorbate's atoms vibrate harmonically on a rigid slab, with imaginary modes and those under 50 cm⁻¹ raised to that, which understates the entropy of what is loosely bound.", "°C": [200, 300, 400], "forward": {"rev-vdW-DF2_zero_point_change_to_the_top_eV": -0.01, "rev-vdW-DF2_prefactor_over_the_top_at_300_°C_per_s": "2.1e+12", "log10_rate_constant_per_s": {"rev-vdW-DF2": [12.1, 12.2, 12.2], "r²SCAN+rVV10": [12.0, 12.1, 12.1], "optB88-vdW": [12.0, 12.1, 12.1], "RPBE": [12.4, 12.4, 12.4], "range": [0.4, 0.3, 0.3], "range_without_RPBE": [0.1, 0.1, 0.1]}}, "backward": {"rev-vdW-DF2_zero_point_change_to_the_top_eV": 0.04, "rev-vdW-DF2_prefactor_over_the_top_at_300_°C_per_s": "1.0e+13", "log10_rate_constant_per_s": {"rev-vdW-DF2": [-6.7, -3.3, -0.8], "r²SCAN+rVV10": [-9.5, -5.5, -2.7], "optB88-vdW": [-5.4, -2.1, 0.1], "RPBE": [-4.0, -1.0, 1.1], "range": [5.5, 4.5, 3.8], "range_without_RPBE": [4.1, 3.4, 2.8]}}, "from_the_gas": {"about": "Of an ideal gas that is trapped at every collision, and then either leaves or takes this step, on 15 sites a nm².", "collisions_per_site_and_s_at_10_Pa": [5200.0, 4800.0, 4400.0], "log10_chance_per_collision": {"rev-vdW-DF2": [0.0, 0.0, 0.0], "r²SCAN+rVV10": [0.0, 0.0, 0.0], "optB88-vdW": [0.0, 0.0, 0.0], "RPBE": [-0.1, -0.8, -1.7], "range": [0.1, 0.8, 1.7], "range_without_RPBE": [0.0, 0.0, 0.0]}}}, "in_rev-vdW-DF2": {"apart": {"SiH3OC(CF3)(CHC(CF3)(O))*": "O to 1 Ir; C to 1 Ir (×3)", "H*": "H to 2 Ir", "SiH2OC(CF3)(CHC(CF3)(O))*": "O to 1 Ir; C to 1 Ir (×3); Si to 1 Ir"}, "along_the_path": {"before": {"eV_against_the_top_on_the_structures_mesh": -0.03, "parting_Si7–H10_Å": 1.49, "bonded": "O to 1 Ir; C to 1 Ir (×3)"}, "top": {"eV_against_the_top_on_the_structures_mesh": 0.0, "parting_Si7–H10_Å": 1.5, "bonded": "O to 1 Ir; C to 1 Ir (×3)"}, "after": {"eV_against_the_top_on_the_structures_mesh": -1.0, "parting_Si7–H10_Å": 2.51, "bonded": "O to 1 Ir; C to 1 Ir (×3); Si to 1 Ir; H to 2 Ir"}}, "at_the_top": {"bonds_to_the_slab_Å": {"O1–Ir(s)": [2.05], "C2–Ir(s)": [2.12], "C3–Ir(s)": [2.17], "C5–Ir(s)": [2.15]}, "own_bonds_Å": {"O1–C2": 1.33, "C2–C3": 1.48, "C3–C5": 1.45, "C5–O6": 1.36, "O6–Si7": 1.68, "Si7–H8": 1.49, "Si7–H9": 1.49, "Si7–H10": 1.5, "C5–C11": 1.53, "C11–F12": 1.36, "C11–F13": 1.36, "C11–F14": 1.35, "C2–C15": 1.53, "C15–F16": 1.36, "C15–F17": 1.35, "C15–F18": 1.35}, "bader_charge_e": -0.59, "bader_charges_e": {"O1": -0.96, "C2": 0.58, "C3": -0.09, "C5": 0.56, "O6": -1.35, "Si7": 2.79, "C11": 1.74, "F12": -0.64, "F13": -0.62, "F14": -0.63, "C15": 1.75, "F16": -0.61, "F17": -0.63, "F18": -0.64}, "work_function_eV": {"clean": 5.53, "with_it": 5.58}, "d_band_centre_of_the_bonded_atoms_when_clean_eV": -1.9, "largest_move_of_a_slab_atom_Å": 0.15, "wavenumbers_cm-1": "47i 32 38 52 55 59 75 81 121 136 152 197 208 237 249 274 297 315 365 414 424 448 484 512 530 547 608 636 659 676 683 692 734 781 831 871 898 925 941 995 1047 1062 1076 1101 1114 1185 1224 1287 1296 1396 2082 2163 2181 3064", "structure_Å": "O1 0.00 0.00 1.92; C2 -1.05 -0.80 2.09; C3 -0.88 -2.27 2.12; H4 -1.73 -2.83 2.50; C5 0.40 -2.96 2.15; O6 1.63 -2.39 2.24; Si7 2.38 -1.01 2.82; H8 3.68 -1.54 3.34; H9 1.60 -0.39 3.93; H10 2.67 -0.08 1.69; C11 0.42 -4.25 2.97; F12 -0.73 -4.96 2.88; F13 0.62 -3.95 4.28; F14 1.44 -5.07 2.60; C15 -2.19 -0.26 2.96; F16 -1.92 -0.51 4.27; F17 -3.37 -0.87 2.67; F18 -2.36 1.07 2.83; Ir(s) -0.87 -0.18 0.08; Ir(s) -0.35 -2.96 0.13"}}, "notes": ["SiH3OC(CF3)(CHC(CF3)(O))* is taken as it lands from the gas, with no full bond from its Si to the slab. A form with one may be much lower, and may be the one in which it lands on another face.", "Whatever has over nine atoms other than H is in a wider cell than the rest. Each energy is taken against its own cell's clean slab."], "doubts": ["Some of these results are doubtful; see the notes after them."], "notes_on_the_results": {"doubts": ["SiH2OC(CF3)(CHC(CF3)(O))* has a pose 0.81 eV lower in rev-vdW-DF2 that counts as broken, though its Si–H distance is only 2.09 Å, so its energy depends on where a bond is taken to end.", "On PET-MAD the molecule broke as it landed in 81 of 112 tries, so it probably also has a faster way to split than this one."]}, "run_times": ["a search for a fragment's poses with the learned potential PET-MAD (138 atoms): 3,165 s on 16 vCPUs (Intel Xeon).", "a search for a step's saddles with the learned potential PET-MAD (138 atoms): 2,847 s on 16 vCPUs (AMD EPYC).", "rev-vdW-DF2 search for a saddle and its ends in our DFT code, with the learned potential PET-MAD choosing the steps, 2 runs (138 atoms): 1,596 to 2,966 s each on 16 vCPUs (AMD EPYC, Intel Xeon).", "rev-vdW-DF2 relaxation of a slab in our DFT code (120 atoms): 117 s on 16 vCPUs (AMD EPYC).", "rev-vdW-DF2 single point on a slab in our DFT code, with a search for lower electronic states, 3 runs (120 to 138 atoms): 104 to 699 s each on 16 vCPUs (AMD EPYC).", "r²SCAN+rVV10 single point on a slab in our DFT code, with a search for lower electronic states, 2 runs (120 to 138 atoms): 311 to 447 s each on 16 vCPUs (AMD EPYC, Intel Xeon).", "optB88-vdW single point on a slab in our DFT code, with a search for lower electronic states, 2 runs (120 to 138 atoms): 120 to 366 s each on 16 vCPUs (AMD EPYC, Intel Xeon).", "RPBE single point on a slab in our DFT code, with a search for lower electronic states, 2 runs (120 to 138 atoms): 76 to 114 s each on 16 vCPUs (AMD EPYC).", "searches for saddles and their ends with a learned potential, and not DFT (138 atoms): 27 s on one shared H100.", "rev-vdW-DF2 force constants of an adsorbate by finite differences in our DFT code, 3 runs (138 atoms): 1,904 to 2,573 s each on 16 vCPUs (AMD EPYC, Intel Xeon)."]}